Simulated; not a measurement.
{"material": "amorphous SiO₂/largely crystalline HfO₂ with an oxide layer of Mg", "family": "dipole layers between amorphous silica and largely crystalline hafnia", "design": {"dopant": "Mg", "codopant": null, "share": 50}, "added_cations_1e14_per_cm2": {"Mg": 7.26}, "method": "Learned potentials made this structure. NEP89 quenched the two films, and PET-MAD relaxed them, and then, with every mass set to 25 u, melted the middle of the stack at 5000 K, held it at 3200 K for 4.5 ps, cooled it to 1400 K in 9 ps and then to 100 K, and relaxed it. r²SCAN at 500 eV (PAW, Γ point, dipole correction) then relaxed it for up to 12 steps, towards 0.12 eV/Å. Atoms tagged 0 stayed where the potentials put them, and those tagged 2 moved as one body. A threshold shift is the vacuum step of a blank, which is the same stack with a layer of HfO₂, less this stack's.", "check_against_measurements": "This method missed its check: for six elements, differences between mean shifts were 0.32 V off, where 0.25 was allowed and predicting no change gives 0.44. That supports a large change's direction, and not its size. The other quantities are unchecked.", "limits": "There is no silicon channel, gate metal or fixed charge, and the layer was put at the interface by hand. The potentials have no explicit long-range electrostatics. PET-MAD's energies favour large dipoles more than r²SCAN's do, so it probably exaggerates differences between layers. The slab's free faces can set its gap.", "note": "This is one small glass. Its step scatters by about 0.8 V from glass to glass, so only the mean of many is a prediction. A state's shares are as the DFT code divides it among the atoms, and another division would give other shares.", "caution": "Some of these results are doubtful; see the notes after them.", "zero_of_the_shifts": "The blank only adds HfO₂ to HfO₂, which should shift nothing, yet its vacuum step lies 0.26 ± 0.05 V from that of the stack with no layer, for an unknown cause. So the zero of these shifts is unsure by about that much, and those from the blank were mostly more negative than the measured ones.", "threshold_shift_of_all_cells_V": {"mean": -0.404, "standard_error": 0.085, "cells": 128, "mean_from_the_stack_with_no_layer": -0.139}, "r2SCAN": {"vacuum_step_hafnia_less_silica_eV": -0.427, "slab_gap_eV": 4.308, "highest_filled_state_shares": {"Si": 0.0, "O": 0.94, "Hf": 0.03, "Mg": 0.02}, "lowest_empty_state_shares": {"Si": 0.15, "O": 0.63, "Hf": 0.09, "Mg": 0.13}, "threshold_shift_V": -1.351, "largest_force_left_eV_per_angstrom": 0.099, "dopants": {"Mg": {"effective_coordination_number": 4.06, "oxygen_bond_angstrom": 2.014, "share_of_its_oxygens_on_Si": 0.61, "share_of_its_oxygens_on_Hf": 0.43}}, "Si_O_Si_bridges": 40, "oxygens_on_one_Si": 16, "O_O_bonds": 0}, "structure_from_the_learned_potentials": {"cell_angstrom": [10.5, 10.5, 28.0], "elements": "Si O O Si O O O O O O O O O O Si O O O O Si O Si O Si O O O Si O O Si O Si Si O O O O O Si O O Si Si Si Si Si O O O O O O Si Si O O O Si Si Si Si O O O O O O Si Si O O O O O Hf O O Hf Hf O O O Hf Hf O Hf O Hf O O Hf O O O O O O O O O O Hf Hf O Hf O Hf Hf Hf O O Hf O O O O O O O O Hf O O O O O O Hf O O Hf O Hf Hf O Hf O Hf Hf Hf O O O Mg O O O Mg Mg Mg Mg O Mg O O O Mg Mg O", "tags": "0110000011001011011111110101001001100110111010111110011011000011000001101222211212122212221112222212212111211111211122111211212112221111222121221111111111111111", "positions_angstrom": [[5.218, 5.362, 8.078], [1.898, 8.904, 12.61], [8.635, 10.004, 16.84], [4.324, 3.213, 6.19], [1.137, 1.319, 6.005], [6.629, 0.207, 6.208], [0.399, 10.289, 8.16], [4.559, 6.758, 7.52], [0.73, 4.716, 9.556], [3.555, 2.313, 12.399], [2.836, 3.386, 5.548], [2.194, 7.564, 6.735], [8.449, 5.386, 9.987], [7.838, 1.337, 8.325], [1.7, 3.405, 9.423], [8.662, 3.402, 13.126], [4.456, 1.588, 6.318], [1.01, 8.432, 10.014], [5.288, 9.374, 10.586], [8.657, 10.199, 11.195], [5.639, 5.526, 9.684], [4.271, 9.998, 9.51], [3.445, 0.677, 10.254], [7.752, 4.697, 13.356], [0.028, 6.51, 5.587], [0.279, 6.885, 11.928], [10.154, 7.907, 7.74], [10.073, 6.827, 13.399], [5.563, 3.87, 5.314], [4.366, 4.037, 7.612], [8.621, 0.669, 15.649], [4.326, 9.26, 6.367], [7.028, 4.199, 6.015], [9.645, 4.652, 9.137], [8.65, 6.078, 13.259], [3.38, 8.829, 8.732], [7.637, 2.713, 6.224], [3.784, 6.652, 14.42], [2.892, 3.718, 14.683], [1.472, 2.885, 6.284], [6.836, 3.263, 9.866], [9.053, 9.333, 9.861], [5.843, 9.044, 12.08], [0.607, 7.782, 6.417], [2.797, 2.251, 13.878], [0.201, 0.11, 6.538], [1.54, 7.798, 11.437], [6.668, 4.915, 11.967], [9.906, 0.632, 14.738], [8.713, 2.024, 16.61], [7.488, 9.359, 12.083], [1.792, 2.91, 7.876], [9.182, 0.542, 6.227], [7.0, 4.772, 10.404], [8.018, 2.182, 9.635], [9.522, 5.233, 7.637], [9.362, 3.06, 9.358], [3.249, 3.489, 10.042], [10.381, 8.952, 8.973], [7.81, 1.194, 6.723], [5.103, 0.162, 6.76], [3.623, 8.076, 7.306], [1.346, 2.222, 10.537], [7.959, 1.124, 10.826], [5.194, 0.178, 8.367], [0.514, 9.245, 5.703], [6.644, 5.122, 7.31], [0.252, 3.848, 5.811], [9.777, 5.136, 6.049], [2.963, 2.073, 10.922], [2.941, 6.979, 11.376], [8.309, 4.967, 5.328], [1.686, 1.966, 16.91], [5.335, 8.328, 20.862], [5.336, 5.609, 20.677], [1.838, 6.863, 22.259], [1.838, 5.61, 20.677], [1.871, 9.548, 17.124], [8.923, 5.981, 18.534], [5.333, 1.608, 22.251], [8.94, 7.468, 17.16], [3.583, 0.315, 22.615], [3.573, 7.027, 18.929], [7.084, 9.446, 21.148], [0.086, 4.2, 21.165], [1.832, 3.083, 20.869], [3.592, 8.394, 17.461], [7.082, 2.755, 22.685], [8.832, 1.608, 22.253], [8.835, 3.086, 20.872], [6.766, 4.787, 14.621], [3.665, 2.762, 16.676], [7.074, 9.687, 18.942], [7.084, 8.009, 22.681], [1.828, 0.359, 20.664], [8.839, 5.614, 20.684], [8.832, 0.361, 20.664], [1.837, 8.33, 20.861], [2.181, 6.979, 16.772], [0.083, 2.754, 22.686], [5.333, 0.357, 20.663], [1.74, 4.485, 16.908], [3.585, 4.198, 21.158], [1.784, 0.547, 18.454], [0.183, 4.382, 19.012], [5.234, 5.716, 18.552], [3.587, 8.011, 22.68], [1.916, 5.77, 18.582], [7.016, 3.306, 17.273], [0.082, 3.231, 17.371], [6.938, 4.383, 18.967], [3.553, 4.471, 19.036], [5.336, 6.862, 22.26], [0.255, 6.888, 18.777], [7.035, 6.864, 18.672], [3.641, 9.731, 19.023], [7.082, 0.313, 22.62], [3.588, 5.566, 22.632], [5.211, 9.71, 16.901], [6.911, 7.982, 15.223], [5.575, 1.832, 16.705], [3.586, 9.446, 21.144], [5.167, 4.314, 16.974], [0.595, 5.981, 14.351], [7.086, 5.566, 22.638], [3.715, 1.442, 14.982], [8.836, 8.332, 20.87], [0.0, 9.764, 18.993], [8.797, 0.546, 18.624], [5.336, 3.082, 20.866], [0.093, 5.567, 22.641], [1.832, 1.608, 22.252], [7.322, 0.34, 14.773], [5.387, 0.561, 18.47], [7.085, 8.29, 17.173], [1.355, 1.684, 13.544], [0.087, 9.448, 21.146], [0.08, 0.313, 22.621], [8.838, 6.865, 22.266], [2.276, 5.654, 15.215], [7.085, 4.2, 21.163], [10.452, 1.745, 18.694], [3.583, 2.756, 22.681], [0.09, 8.011, 22.68], [9.934, 1.944, 13.134], [8.85, 4.457, 17.15], [3.643, 1.657, 18.399], [5.023, 9.755, 13.284], [8.02, 8.982, 14.054], [4.638, 6.102, 11.388], [3.659, 8.138, 13.136], [0.533, 9.975, 13.562], [9.854, 0.124, 12.135], [5.72, 6.428, 15.016], [7.124, 1.774, 18.676], [5.202, 7.087, 16.956], [5.534, 7.486, 12.344], [5.375, 0.292, 15.048], [0.178, 8.404, 17.507], [9.856, 8.331, 13.964]]}, "structure_after_r2SCAN": {"cell_angstrom": [10.5, 10.5, 28.0], "elements": "Si O O Si O O O O O O O O O O Si O O O O Si O Si O Si O O O Si O O Si O Si Si O O O O O Si O O Si Si Si Si Si O O O O O O Si Si O O O Si Si Si Si O O O O O O Si Si O O O O O Hf O O Hf Hf O O O Hf Hf O Hf O Hf O O Hf O O O O O O O O O O Hf Hf O Hf O Hf Hf Hf O O Hf O O O O O O O O Hf O O O O O O Hf O O Hf O Hf Hf O Hf O Hf Hf Hf O O O Mg O O O Mg Mg Mg Mg O Mg O O O Mg Mg O", "tags": "0110000011001011011111110101001001100110111010111110011011000011000001101222211212122212221112222212212111211111211122111211212112221111222121221111111111111111", "positions_angstrom": [[5.218, 5.362, 8.078], [1.825, 8.633, 12.618], [8.439, 9.711, 16.606], [4.324, 3.213, 6.19], [1.137, 1.319, 6.005], [6.629, 0.207, 6.208], [0.399, 10.289, 8.16], [4.559, 6.758, 7.52], [0.682, 4.721, 9.55], [3.505, 2.172, 12.346], [2.836, 3.386, 5.548], [2.194, 7.564, 6.735], [8.37, 5.351, 9.978], [7.838, 1.337, 8.325], [1.648, 3.416, 9.417], [8.661, 3.203, 13.011], [4.456, 1.588, 6.318], [0.996, 8.431, 10.007], [5.262, 9.421, 10.544], [8.566, 10.044, 11.132], [5.59, 5.444, 9.689], [4.243, 10.009, 9.478], [3.34, 0.661, 10.154], [7.711, 4.447, 13.313], [0.028, 6.51, 5.587], [0.053, 6.812, 11.753], [10.154, 7.907, 7.74], [9.962, 6.638, 13.268], [5.563, 3.87, 5.314], [4.366, 4.037, 7.612], [8.467, 0.408, 15.453], [4.326, 9.26, 6.367], [7.028, 4.199, 6.015], [9.593, 4.641, 9.142], [8.538, 5.876, 13.22], [3.38, 8.829, 8.732], [7.637, 2.713, 6.224], [3.738, 6.2, 14.125], [2.723, 3.388, 14.582], [1.472, 2.885, 6.284], [6.802, 3.191, 9.873], [8.983, 9.258, 9.762], [5.751, 8.851, 11.966], [0.607, 7.782, 6.417], [2.695, 1.943, 13.776], [0.201, 0.11, 6.538], [1.422, 7.632, 11.377], [6.602, 4.727, 11.981], [9.81, 0.439, 14.63], [8.506, 1.755, 16.406], [7.406, 9.152, 11.973], [1.792, 2.91, 7.876], [9.182, 0.542, 6.227], [6.94, 4.702, 10.413], [8.003, 2.133, 9.66], [9.522, 5.233, 7.637], [9.33, 3.048, 9.39], [3.188, 3.496, 10.078], [10.381, 8.952, 8.973], [7.81, 1.194, 6.723], [5.103, 0.162, 6.76], [3.623, 8.076, 7.306], [1.277, 2.208, 10.491], [7.954, 1.032, 10.822], [5.194, 0.178, 8.367], [0.514, 9.245, 5.703], [6.644, 5.122, 7.31], [0.252, 3.848, 5.811], [9.777, 5.136, 6.049], [2.885, 2.025, 10.876], [2.748, 6.72, 11.26], [8.309, 4.967, 5.328], [1.516, 1.686, 16.747], [5.117, 7.966, 20.619], [5.118, 5.247, 20.435], [1.62, 6.502, 22.017], [1.619, 5.248, 20.435], [1.679, 9.236, 16.873], [8.738, 5.671, 18.31], [5.115, 1.246, 22.008], [8.731, 7.159, 16.942], [3.365, -0.047, 22.373], [3.363, 6.685, 18.705], [6.866, 9.084, 20.905], [-0.133, 3.839, 20.922], [1.614, 2.721, 20.626], [3.406, 8.089, 17.247], [6.864, 2.393, 22.442], [8.614, 1.246, 22.011], [8.617, 2.724, 20.63], [6.76, 4.414, 14.614], [3.484, 2.489, 16.589], [6.871, 9.35, 18.71], [6.866, 7.648, 22.439], [1.61, -0.002, 20.422], [8.621, 5.252, 20.441], [8.614, -0.001, 20.422], [1.619, 7.968, 20.618], [2.064, 6.667, 16.503], [-0.135, 2.393, 22.444], [5.115, -0.005, 20.421], [1.457, 4.218, 16.661], [3.367, 3.836, 20.915], [1.576, 0.216, 18.23], [-0.029, 4.061, 18.789], [5.028, 5.4, 18.33], [3.368, 7.65, 22.438], [1.706, 5.452, 18.342], [6.827, 3.031, 17.015], [-0.127, 2.922, 17.153], [6.708, 4.042, 18.729], [3.334, 4.084, 18.73], [5.118, 6.5, 22.018], [0.076, 6.584, 18.508], [6.837, 6.528, 18.453], [3.424, 9.387, 18.797], [6.864, -0.048, 22.378], [3.37, 5.205, 22.39], [5.029, 9.409, 16.686], [6.718, 7.643, 15.023], [5.387, 1.554, 16.533], [3.368, 9.084, 20.901], [4.972, 4.066, 16.704], [0.548, 5.72, 14.054], [6.868, 5.205, 22.395], [3.56, 1.114, 14.87], [8.618, 7.971, 20.627], [-0.205, 9.428, 18.746], [8.601, 0.233, 18.406], [5.117, 2.72, 20.623], [-0.125, 5.206, 22.398], [1.614, 1.246, 22.01], [7.196, 0.077, 14.544], [5.219, 0.249, 18.267], [6.881, 7.969, 16.978], [1.29, 1.348, 13.346], [-0.131, 9.086, 20.903], [-0.138, -0.049, 22.378], [8.62, 6.503, 22.023], [2.161, 5.334, 14.992], [6.867, 3.838, 20.92], [10.244, 1.42, 18.466], [3.365, 2.394, 22.439], [-0.128, 7.649, 22.437], [9.864, 1.688, 12.998], [8.662, 4.172, 16.935], [3.456, 1.302, 18.23], [4.924, 9.466, 13.213], [7.889, 8.666, 13.944], [4.412, 5.795, 11.361], [3.6, 7.86, 13.036], [0.478, 9.766, 13.517], [9.795, -0.134, 12.063], [5.594, 6.012, 14.926], [6.943, 1.45, 18.454], [5.014, 6.79, 16.758], [5.396, 7.292, 12.047], [5.245, 0.036, 14.91], [-0.037, 8.103, 17.242], [9.764, 8.099, 13.938]]}, "notes_on_the_results": {"known_limit": "The melt's height was fixed by an assumed volume for each oxide, mostly near its crystal's, so the added thickness largely repeats that input, and says little about which volumes suit a glass. Also, the blank's own HfO₂ opens about two Si–O–Si bridges a cell, and leaves about four more oxygens on one Si, so a gain in bridges against the blank needn't mean that a layer makes any. "}, "run_times": ["melt and quench of 2 cells with the learned potential PET-MAD, 64 runs (160 atoms): 1,959 to 4,689 s each on 4 vCPUs (AMD EPYC, Intel Xeon).", "r²SCAN relaxation, 128 runs (160 atoms): 95 to 532 s each on 16 vCPUs (AMD EPYC, Intel Xeon).", "HSE06 single point, 4 runs (160 atoms): 400 to 609 s each on 16 vCPUs (AMD EPYC, Intel Xeon)."]}